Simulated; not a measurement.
{"formula": "Zr3V3C", "space_group": "Fd-3m", "property": "a calculation that gave no result", "of": {"calculation": "a slab", "settings": {"faces": 3, "most_electrons": 2100, "hybrid_electrons": 1200, "states": true, "thickness": 12, "hybrid": false}, "face": "(1 1 1)"}, "method": {"name": "a slab, for the crystal as relaxed in r²SCAN", "program": "dft"}, "notes": ["The remaining notes are on the crystal's structure and ground state.", "r²SCAN can give a metal moments that are too large, or that the real one lacks, and can choose the wrong order."], "caution": "The crystal's structure or ground state is in some doubt; see the notes after the results.", "structure": {"origin_choice": 2, "cell": {"a": 12.302}, "sites": [["Zr", "48f", 0.4359, 0.125, 0.125], ["V", "16c", 0, 0, 0], ["V", "32e", 0.2012, 0.2012, 0.2012], ["C", "16d", 0.5, 0.5, 0.5]], "relaxed_in": "r²SCAN", "starting_structure": "a calculated one from the Materials Project"}, "ground_state": {"method": "r²SCAN", "program": "dft", "energy_above_hull_meV_per_atom": 87, "magnetic_order": "antiferromagnetic"}, "notes_on_the_results": {"notes": ["The slab of (1 1 1) gave no values. A run needed more time or memory than it was given.", "The remaining notes are on the crystal's structure and ground state.", "In its magnetic order, a distortion strains the crystal by up to 0.7% and shifts atoms by up to 0.01 Å, which is averaged out in the structure that is given."]}, "run_times": {"this_calculation": ["The learned potential PET-OMat, first guess at the structure, which DFT may not use (28 atoms): 14 s on 4 vCPUs (AMD EPYC).", "The learned potential PET-OMat, screening and relaxations of candidate slabs, 4 runs: from 47 s (at most 96 atoms, 1 face) to 2.1 min (at most 96 atoms, 4 faces) on 16 vCPUs, summing to 5.6 min.", "r²SCAN relaxation in a fixed cell, with its SCF unconverged, 2 runs (56 atoms, 25 k-points, spin-polarised, cell with vacuum): 36 to 95 min each on 16 vCPUs (AMD EPYC).", "r²SCAN relaxation in a fixed cell, unfinished (56 atoms, 25 k-points, spin-polarised, cell with vacuum): 5.0 h on 32 vCPUs (AMD EPYC).", "r²SCAN relaxation in a fixed cell, unfinished, 3 runs (spin-polarised, cell with vacuum): from 6.7 h (56 atoms, 25 k-points) to 8.3 h (84 atoms, 15 k-points) on 16 vCPUs (AMD EPYC), summing to 23 h.", "r²SCAN relaxation in a fixed cell, out of memory (56 atoms, 25 k-points, spin-polarised, cell with vacuum): 5 s on 32 vCPUs (AMD EPYC).", "Together these used 568 vCPU-hours."]}}